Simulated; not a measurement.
{"formula": "CaThN2", "space_group": "I4_1/amd", "property": "orbital make-up of the electronic states", "method": {"name": "r²SCAN, with Löwdin's projections of the states", "program": "our DFT code", "known_error": "In our tests on 61 crystals, our DFT code and VASP agreed within 0.05 eV on a centre and 1 point on a share nine times in ten, but another choice of orbitals often changes a share by 10 to 60% of itself, and typically moves a centre by 0.1 eV, or by 0.3 for an early metal's d and 0.7 for a metal's p."}, "notes": ["Our DFT code projects the states on free atoms' orbitals, made orthogonal by Löwdin's method, and our own script averages over energy, so counts and shares are approximate.", "A shell's centre is the mean energy of the middle 80% of its filled states, over all its element's atoms, and its marks are the means around their 10% and 90% points. Its count includes its share of the bonds, so a formally empty shell has one too.", "What a shell has below the lowest energy that is counted, as in the 2s bands of N, O and F, is left out, so its count can be short.", "Energies are from the valence-band top, and states are counted down to −12 eV. A shell may have gaps between its marks, so its centre is a mean and needn't be a level. Weight in a distant band can pull a mark far out, and the centre too.", "The shares of the highest filled and the lowest empty state are means over any states that are degenerate with them. Those within 0.3 eV can differ, since a flatter band nearby can outweigh that state.", "In reality the 5f states of Th are much changed by spin–orbit coupling and by correlation, which are left out, so their figures are only a rough guide.", "The rest of the states lies in shells that aren't named, such as most elements' outer s, or in no orbital, as between the atoms. Most metals' empty p shells aren't projected on, so their neighbours' counts and shares take in part of that weight.", "The empty d shell of Ca is projected on for the shares, and not for the counts.", "The d shells of Ca and Th are wide enough to take in part of the neighbours' states, so their weight in the filled states can be too high.", "The f shell of Th is empty in the free atom, so its count is mixed in from other states, and its weight in the filled states depends much on the projection.", "r²SCAN puts the empty f levels of Th too low, so their share of the lowest empty states can be too high.", "These states are calculated without spin–orbit coupling, which would split Th 5f and Th 6d.", "The remaining notes are on the crystal's structure and ground state.", "The gap in r²SCAN is typically 20 to 30% too narrow, by our tests.", "With spin–orbit coupling a gap in r²SCAN is usually too narrow, so it needn't be nearer the real one than the gap without."], "structure": {"origin_choice": 2, "cell": {"a": 5.021, "c": 10.628}, "sites": [["Ca", "4a", 0, 0.75, 0.125], ["Th", "4b", 0, 0.25, 0.375], ["N", "8e", 0, 0.25, 0.1444]], "relaxed_in": "r²SCAN", "starting_structure": "a calculated one from the Open Quantum Materials Database"}, "values": {"filled_shells": {"Th 6d": {"electrons_per_atom": 1.9, "centre_eV": -2.0, "lower_mark_eV": -6.4, "upper_mark_eV": -0.8}, "Th 5f": {"electrons_per_atom": 0.7, "centre_eV": -1.15, "lower_mark_eV": -5.4, "upper_mark_eV": -0.3}, "N 2p": {"electrons_per_atom": 4.2, "centre_eV": -1.36, "lower_mark_eV": -2.6, "upper_mark_eV": -0.3}}, "shares_within_0.3_eV_of_the_valence_band_top_percent": {"N 2p": 73, "Th 5f": 9, "Th 6d": 6, "Ca 3d": 4, "the rest": 9}, "shares_within_0.3_eV_of_the_conduction_band_bottom_percent": {"Th 6d": 60, "Ca 3d": 35, "Th 5f": 3, "N 2p": 3, "the rest": 1}, "shares_of_the_highest_filled_state_percent": {"N 2p": 78, "Th 5f": 7, "Th 6d": 4, "Ca 3d": 1, "the rest": 10}, "shares_of_the_lowest_empty_state_percent": {"Th 6d": 64, "Ca 3d": 36}}, "ground_state": {"method": "r²SCAN", "program": "our DFT code", "energy_above_hull_meV_per_atom": 0, "magnetic_order": "none"}, "run_times": {"this_property": ["Our DFT code, r²SCAN single point with density of states, 2 runs (8 atoms, 6×6×6 k-mesh, 12×12×12 k-mesh for the density of states): 6 s each on 16 vCPUs (AMD EPYC).", "Of these, the runs added for the analysis of the shells (methods run: r²SCAN) used 96 vCPU-seconds.", "Of these, the runs added for the analysis of the band edges (methods run: r²SCAN) used 96 vCPU-seconds.", "A calculation may also rest on runs that weren't added for it."]}}